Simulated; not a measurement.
{"formula": "GdYO2Se", "space_group": "P3m1", "property": "orbital make-up of the electronic states", "method": {"name": "r²SCAN, with Löwdin's projections of the states", "program": "our DFT code", "known_error": "In our tests on 61 crystals, our DFT code and VASP agreed within 0.05 eV on a centre and 1 point on a share nine times in ten, but another choice of orbitals often changes a share by 10 to 60% of itself, and typically moves a centre by 0.1 eV, or by 0.3 for an early metal's d and 0.7 for a metal's p."}, "notes": ["Our DFT code projects the states on free atoms' orbitals, made orthogonal by Löwdin's method, and our own script averages over energy, so counts and shares are approximate.", "A shell's centre is the mean energy of the middle 80% of its filled states, over all its element's atoms, and its marks are the means around their 10% and 90% points. Its count includes its share of the bonds, so a formally empty shell has one too.", "What a shell has below the lowest energy that is counted, as in the 2s bands of N, O and F, is left out, so its count can be short.", "r²SCAN puts Gd's filled 4f states about 3 eV too high, and its empty ones too low.", "Energies are from the valence-band top, and states are counted down to −12 eV. A shell may have gaps between its marks, so its centre is a mean and needn't be a level. Weight in a distant band can pull a mark far out, and the centre too.", "The shares of the highest filled and the lowest empty state are means over any states that are degenerate with them. Those within 0.3 eV can differ, since a flatter band nearby can outweigh that state.", "The rest of the states lies in shells that aren't named, such as most elements' outer s, or in no orbital, as between the atoms. Most metals' empty p shells aren't projected on, so their neighbours' counts and shares take in part of that weight.", "The d shells of Gd and Y are wide enough to take in part of the neighbours' states, so their weight in the filled states can be too high.", "These states are calculated without spin–orbit coupling, which would split Gd 4f and Se 4p.", "The remaining notes are on the crystal's structure and ground state.", "The gap in r²SCAN is typically 20 to 30% too narrow, by our tests.", "r²SCAN can choose the wrong magnetic order, or give one to a crystal that really has none."], "structure": {"cell": {"a": 3.862, "c": 6.839}, "sites": [["Gd", "1a", 0, 0, 0], ["Y", "1b", "1/3", "2/3", 0.4189], ["O", "1a", 0, 0, 0.3373], ["O", "1b", "1/3", "2/3", 0.087], ["Se", "1c", "2/3", "1/3", 0.707]], "relaxed_in": "r²SCAN", "starting_structure": "a calculated one from the Open Quantum Materials Database"}, "values": {"filled_shells": {"Gd 5d": {"electrons_per_atom": 1.4, "centre_eV": -3.38, "lower_mark_eV": -6.3, "upper_mark_eV": -1.5}, "Gd 4f": {"electrons_per_atom": 7.1, "centre_eV": -3.78, "lower_mark_eV": -4.1, "upper_mark_eV": -3.2}, "Y 4d": {"electrons_per_atom": 1.4, "centre_eV": -3.33, "lower_mark_eV": -6.3, "upper_mark_eV": -1.4}, "O 2p": {"electrons_per_atom": 4.9, "centre_eV": -3.28, "lower_mark_eV": -4.3, "upper_mark_eV": -1.8}, "Se 4p": {"electrons_per_atom": 4.7, "centre_eV": -1.76, "lower_mark_eV": -3.5, "upper_mark_eV": -0.7}}, "shares_within_0.3_eV_of_the_valence_band_top_percent": {"Se 4p": 82, "O 2p": 7, "Y 4d": 4, "Gd 5d": 4, "Gd 4f": 2, "the rest": 1}, "shares_within_0.3_eV_of_the_conduction_band_bottom_percent": {"Gd 5d": 29, "Gd 4f": 29, "Y 4d": 25, "O 2p": 6, "Se 4p": 1, "the rest": 10}, "shares_of_the_highest_filled_state_percent": {"Se 4p": 85, "O 2p": 8, "Gd 4f": 2, "Y 4d": 2, "Gd 5d": 2, "the rest": 1}, "shares_of_the_lowest_empty_state_percent": {"Gd 5d": 42, "Y 4d": 40, "Gd 4f": 8, "O 2p": 6, "the rest": 4}}, "ground_state": {"method": "r²SCAN", "program": "our DFT code", "energy_above_hull_meV_per_atom": 2, "magnetic_order": "antiferromagnetic"}, "run_times": {"this_property": ["Our DFT code, r²SCAN single point with density of states (10 atoms, 112 k-points, 1,008-point k-mesh for the density of states, spin-polarised): 72 s on 16 vCPUs (Intel Xeon)."]}}